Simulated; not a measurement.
{"formula": "Ba2YCoO5", "space_group": "P2_1", "property": "altermagnetism and spin splitting", "method": {"name": "r²SCAN+U (U = 2.3 eV on Co)", "program": "dft", "known_error": "Its classing of a given order agreed with a second analysis for all 137 antiferromagnets in our tests, so it is as sure as the calculated order and structure."}, "notes": ["The remaining notes are on the crystal's structure and ground state.", "In our tests on oxides, the gap in r²SCAN with a U missed measured ones by 0.5 eV on average, and was about as often too wide as too narrow.", "r²SCAN+U can choose the wrong magnetic order, or give one to a crystal that really has none.", "With a U, an order of the d orbitals can distort a crystal far more than it really does."], "caution": "The crystal's structure or ground state is in some doubt; see the notes after the results.", "structure": {"cell": {"a": 3.513, "b": 11.139, "c": 7.743, "beta": 102.74}, "sites": [["Ba", "2a", 0.1046, 0, 0.2245], ["Ba", "2a", 0.1363, 0.3528, 0.2748], ["Y", "2a", 0.2123, 0.6513, 0.4019], ["Co", "2a", 0.4313, 0.2431, 0.9103], ["O", "2a", 0.0422, 0.6699, 0.0826], ["O", "2a", 0.2853, 0.0224, 0.5847], ["O", "2a", 0.3198, 0.2849, 0.6563], ["O", "2a", 0.348, 0.6725, 0.6861], ["O", "2a", 0.4832, 0.8877, 0.9928]], "relaxed_in": "r²SCAN+U (U = 2.3 eV on Co)", "starting_structure": "a calculated one from the Alexandria database"}, "values": {"is_altermagnet": false, "largest_spin_moment_within_a_sphere_μB": 2.7, "best_other_order_less_best_altermagnet_meV_per_magnetic_atom": -60}, "ground_state": {"method": "r²SCAN+U", "program": "dft", "energy_above_hull_meV_per_atom": 77, "magnetic_order": "antiferromagnetic"}, "notes_on_the_results": {"notes": ["In the calculated order, spins are opposed in all of the Co–Co pairs at 3.51 Å. The real crystal's pattern can be another.", "It isn't an altermagnet, since a translation takes one spin's atoms to the other's, which makes the two spins' bands the same at every k-point. Of the orders that were searched, the best altermagnet lies 60 meV per Co higher. That compares the best order of each sort on the structure and k-points of the search's rougher runs, and so leaves out what each gains by relaxing.", "The remaining notes are on the crystal's structure and ground state.", "The crystal's relaxation began in space group Cmc2_1 with 18 atoms in the primitive cell, and didn't keep that symmetry.", "Another structure of this formula, one from the Materials Project in space group P2_1/c, lies 76 meV per atom below the crystal."]}}